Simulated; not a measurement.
{"formula": "RuPtCuSi", "space_group": "F-43m", "property": "Bader charges", "method": {"name": "r²SCAN, with Bader's analysis of the density", "program": "our DFT code", "known_error": "In our tests on over 100 crystals, our DFT code's and VASP's mean charges of an element differed by 0.01 e in the median, and by about 0.3 e at most, in perchlorates, where our DFT code's match a calculation with all the electrons."}, "notes": ["A Bader charge is not an oxidation state: in a salt it's usually smaller, and in an alloy it also counts how the atoms share the space.", "Our own script averages the atoms' charges, and gives any maximum of the density on a bond between two like atoms of a non-metal or metalloid to those atoms.", "Electrons between the atoms, as in an electride, count as an atom's unless the density has a maximum there.", "The values leave out spin–orbit coupling."], "values": {"mean_charges_e": {"Ru": -0.31, "Pt": -0.94, "Cu": 0.31, "Si": 0.94}, "mean_basin_volumes_Å3": {"Ru": 14.9, "Pt": 17.3, "Cu": 9.4, "Si": 9.7}}, "structure": {"cell": {"a": 5.897}, "sites": [["Ru", "4a", 0, 0, 0], ["Pt", "4b", 0.5, 0.5, 0.5], ["Cu", "4c", 0.25, 0.25, 0.25], ["Si", "4d", 0.75, 0.75, 0.75]], "relaxed_in": "r²SCAN", "starting_structure": "a calculated one from the Alexandria database"}, "ground_state": {"method": "r²SCAN", "program": "our DFT code", "energy_above_hull_meV_per_atom": 87, "magnetic_order": "none"}, "run_times": {"this_property": ["Our DFT code, r²SCAN single point with Bader charges (4 atoms, 16×16×16 k-mesh): 12 s on 4 vCPUs (AMD EPYC)."]}}